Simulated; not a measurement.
{"formula": "PbSe2", "space_group": "Pa-3", "property": "point defect", "of": {"defect": "interstitial H"}, "method": {"name": "r²SCAN+rVV10 supercell at one k-point, searched from several starting structures in PBEsol, corrected for its size, and set against HSE06's band edges", "program": "VASP 6.6.1, with our DFT code for the band edges and the permittivity, and pydefect 0.10.1 for the correction", "known_error": "Hydrogen's levels were 0.07 eV from measured ones on average in eight semiconductors; formation energies were 0.5 eV off for Schottky and Frenkel pairs, nearly all in halides, and a like calculation of neutral oxygen vacancies was 0.8 eV off."}, "notes": ["Charges from +3 to −1 were calculated, in a supercell of 48 atoms whose images lie 12.4 Å apart. There, at one mean-value k-point, away from Γ, VASP relaxed 16 defect structures with PBEsol, and then, with r²SCAN+rVV10, the best at each charge that the defect held. A relaxation stops, often at its first step in the second functional, once it is predicted to gain under 4 meV more in the first or 8 meV in the second, and that gain is counted. One that runs out of steps may have up to 50 meV left. The size correction (after Kumagai and Oba) uses a static permittivity of 24.", "Only the nearest neighbours are listed, so longer bonds may be left out.", "The remaining notes are on the crystal's structure and ground state.", "The ground state's two gaps alone don't show whether spin–orbit coupling has inverted the bands.", "Without spin–orbit coupling, the gap in r²SCAN+rVV10 of a compound of Pb, Bi or Po can be far wider than the real one, as it is in PbTe and Bi₂Te₃.", "With spin–orbit coupling a gap in r²SCAN+rVV10 is usually too narrow, unless the bands are inverted, so it needn't be nearer the real one than the gap without."], "caution": "Some of these results are doubtful; see the notes after them.", "values": {"host_band_gap_eV": 0.92, "stable_charges": [0, -1], "transition_levels": [{"charges": "0/-1", "above_valence_band_eV": 0.01, "below_conduction_band_eV": 0.91, "kind": "shallow acceptor"}], "formation_energy_with_fermi_level_at_valence_band_top_eV": {"0": 0.65, "-1": 0.65}, "formation_energy_with_fermi_level_in_mid_gap_eV": 0.19, "growth_for_these_energies": {"favours_the_defect": "most", "chemical_potentials_from_elements_at_0_K_eV": {"H": -0.71}, "in_equilibrium_with": ["H₂ gas at 1000 K and 1 bar"]}}, "structure": {"cell": {"a": 7.179}, "sites": [["Pb", "4a", 0, 0, 0], ["Se", "8c", 0.4048, 0.4048, 0.4048]], "relaxed_in": "r²SCAN+rVV10", "starting_structure": "a calculated one from the Open Quantum Materials Database"}, "ground_state": {"method": "r²SCAN+rVV10", "program": "our DFT code", "energy_above_hull_meV_per_atom": 67, "magnetic_order": "none"}, "repeats": [{"of": "the study of a defect", "report": ["With r²SCAN+rVV10, our DFT code recomputed the charge states that are stable or nearly so, on VASP's structures, with its own PAW files and elemental energies. The conditions of growth, the permittivity and HSE06's shift of the band edges weren't recomputed. Our DFT code's orbitals weren't examined, so VASP's runs decide which states count, and which of them move with a band edge. VASP's values are in brackets. Counting from the valence-band top, it has (0/−1) shallow, under 0.01 eV from the valence-band top by a hydrogen-like model (shallow, under 0.01 eV from the valence-band top by a hydrogen-like model). The defect's formation energy in mid-gap is 0.20 eV (0.19 eV), and its cost as H⁺ at the valence-band top is 1.74 eV (1.73 eV). A shallow level comes from our DFT code's own mass, but the search for a deeper state wasn't repeated.", "VASP finds no donor level, and the states that our DFT code repeated give none. A shallow level is a hydrogen-like estimate from our DFT code's own mass, and the search for a deeper state wasn't repeated."], "run_times": {"this_calculation": ["Our DFT code, r²SCAN+rVV10 single point, 3 runs (1 k-point): from 28 s (49 atoms, charged cell) to 35 s (48 atoms) on 4 vCPUs (AMD EPYC), summing to 95 s.", "pydefect, finite-size charge corrections, 2 runs: 2 to 3 s each on 4 vCPUs (AMD EPYC).", "Our DFT code, r²SCAN+rVV10 single point with band energies, 2 runs (12 atoms, 54 k-points): 12 s (bands at 4 k-points) and 20 s (bands at 26 k-points) on 4 vCPUs (AMD EPYC).", "Together these used 8.8 vCPU-minutes."]}}], "notes_on_the_results": {"notes": ["Aligned by the mean electrostatic potential, HSE06's valence-band top lies 0.11 eV below r²SCAN+rVV10's, and its conduction-band bottom 0.26 eV above r²SCAN+rVV10's, whose gap is 0.54 eV with the supercell's settings. These values leave out spin–orbit coupling, which narrows the ground state's gap by 0.44 eV. Unless it is said below, a deep level stays put while those edges move, so its depth changes by that edge's shift.", "The level (0/−1) is shallow: no deeper state of its hole was found by a search that began in PBEsol, and a hydrogen-like model with a calculated band mass of 0.27 free-electron masses binds it by under 0.01 eV.", "At a charge of −1, it has 1 Se at 1.49 Å.", "With the Fermi level at the valence-band top, the formation energy is 1.73 eV at a charge of +1. By these runs that charge is never stable, and in a larger cell the defect may not keep it.", "H₂ is taken as no richer than at 1000 K and 1 bar, and all else is at 0 K. With the Fermi level less than 0.27 eV below the conduction-band bottom its energy is below zero, so it would form until it had pushed the Fermi level back.", "The remaining notes are on the crystal's structure and ground state.", "Another structure of this formula, one from the Materials Project in space group I4/mcm, lies 37 meV per atom below the crystal."]}, "run_times": {"this_property": ["Our DFT code, r²SCAN single point, 2 runs (12 atoms): 8 s (32 k-points) and 10 s (108 k-points) on 4 vCPUs (AMD EPYC).", "Our DFT code, r²SCAN single point with band energies, 3 runs (12 atoms, 54 k-points): from 10 s (bands at 7 k-points) to 17 s (bands at 36 k-points) on 4 vCPUs (AMD EPYC), summing to 40 s.", "Our DFT code, HSE06 single point with band energies (12 atoms, 54 k-points, bands at 2 k-points): 82 s on 16 vCPUs (AMD EPYC).", "Our DFT code, r²SCAN single point with band energies (12 atoms, 54 k-points, bands at 4 k-points): 8 s on 4 vCPUs (AMD EPYC).", "Our DFT code, r²SCAN DFPT Γ-point phonons, permittivity and Born charges with their ground state (12 atoms, 54 k-points, 6×6×6 k-mesh for the density and further k-points of its own for the field's response): 64 s on 16 vCPUs (AMD EPYC).", "pydefect, finite-size charge corrections, 16 runs: 2 to 3 s each on 4 vCPUs, summing to 37 s.", "Its runs, timed or not, include those on the perfect crystal, and any on an element, but not those behind its hull of competing phases."]}}